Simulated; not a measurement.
{"formula": "SrYAgS3", "space_group": "C2/m", "property": "orbital make-up of the electronic states", "method": {"name": "r²SCAN, with Löwdin's projections of the states", "program": "our DFT code", "known_error": "In our tests on 61 crystals, our DFT code and VASP agreed within 0.05 eV on a centre and 1 point on a share nine times in ten, but another choice of orbitals often changes a share by 10 to 60% of itself, and typically moves a centre by 0.1 eV, or by 0.3 for an early metal's d and 0.7 for a metal's p."}, "notes": ["Our DFT code projects the states on free atoms' orbitals, made orthogonal by Löwdin's method, and our own script averages over energy, so counts and shares are approximate.", "A shell's centre is the mean energy of the middle 80% of its filled states, over all its element's atoms, and its marks are the means around their 10% and 90% points. Its count includes its share of the bonds, so a formally empty shell has one too.", "Energies are from the valence-band top, and states are counted down to −12 eV, or −17 for Y 4d and S 3p. A shell may have gaps between its marks, so its centre is a mean and needn't be a level. Weight in a distant band can pull a mark far out, and the centre too.", "The shares of the highest filled and the lowest empty state are means over any states that are degenerate with them. Those within 0.3 eV can differ, since a flatter band nearby can outweigh that state.", "The rest of the states lies in shells that aren't named, such as most elements' outer s, or in no orbital, as between the atoms. Most metals' empty p shells aren't projected on, so their neighbours' counts and shares take in part of that weight.", "The empty d shell of Sr is projected on for the shares, and not for the counts.", "The d shells of Sr and Y are wide enough to take in part of the neighbours' states, so their weight in the filled states can be too high.", "The remaining notes are on the crystal's structure and ground state.", "r²SCAN puts Cu's and Ag's filled d levels too high, so such a compound's gap is typically 0.6 to 1.1 eV too narrow, and can close."], "values": {"filled_shells": {"Ag 4d": {"electrons_per_atom": 9.8, "centre_eV": -3.52, "lower_mark_eV": -4.7, "upper_mark_eV": -1.6}, "Y 4d": {"electrons_per_atom": 1.8, "centre_eV": null, "lower_mark_eV": null, "upper_mark_eV": -1.9}, "S 3p": {"electrons_per_atom": 5.0, "centre_eV": -2.72, "lower_mark_eV": -4.5, "upper_mark_eV": -1.1}}, "shares_within_0.3_eV_of_the_valence_band_top_percent": {"S 3p": 62, "Ag 4d": 29, "Y 4d": 4, "Sr 4d": 2, "the rest": 3}, "shares_within_0.3_eV_of_the_conduction_band_bottom_percent": {"Y 4d": 54, "Sr 4d": 31, "S 3p": 6, "Ag 4d": 1, "the rest": 9}, "shares_of_the_highest_filled_state_percent": {"S 3p": 64, "Ag 4d": 30, "Y 4d": 3, "Sr 4d": 2, "the rest": 1}, "shares_of_the_lowest_empty_state_percent": {"Y 4d": 54, "Sr 4d": 34, "S 3p": 3, "Ag 4d": 1, "the rest": 8}}, "structure": {"cell": {"a": 17.332, "b": 3.971, "c": 8.362, "beta": 103.61}, "sites": [["Ag", "4i", 0.021, 0, 0.7119], ["Sr", "4i", 0.3668, 0, 0.9297], ["Y", "4i", 0.3354, 0, 0.4137], ["S", "2a", 0, 0, 0], ["S", "2d", 0, 0.5, 0.5], ["S", "4i", 0.1724, 0, 0.3614], ["S", "4i", 0.1802, 0, 0.819]], "relaxed_in": "r²SCAN", "starting_structure": "a calculated one, made by putting other elements into a structure from the Materials Project or the Crystallography Open Database and relaxing it with the learned potential PET-OMat"}, "ground_state": {"method": "r²SCAN", "program": "our DFT code", "energy_above_hull_meV_per_atom": 4, "magnetic_order": "none"}, "notes_on_the_results": {"notes": ["Part of Y 4d lies far down, among the s bands, which pull its lower mark down to −12.3 eV, and can pull its centre too, which comes out at −4.11 eV, so neither is given as a value."]}, "run_times": {"this_property": ["Our DFT code, r²SCAN single point with density of states, 2 runs (12 atoms, 147 k-points, 1,372-point k-mesh for the density of states): 43 to 49 s each on 16 vCPUs (AMD EPYC).", "Of these, the runs added for the analysis of the shells (methods run: r²SCAN) used 11 vCPU-minutes.", "Of these, the runs added for the analysis of the band edges (methods run: r²SCAN) used 13 vCPU-minutes.", "A calculation may also rest on runs that weren't added for it."]}}